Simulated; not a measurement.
{"formula": "Sr2MgZn5", "space_group": "Cmcm", "property": "plasma frequency and Fermi velocity", "method": {"name": "r²SCAN", "program": "The DFT code and BoltzTraP2 26.3.1", "known_error": "In our tests on 28 metals, its plasma frequencies missed the measured ones by 13% in the median and were mostly too high, most of all in the magnets Fe and FeSn, at 1.7 and 2.6 times the measured."}, "notes": ["BoltzTraP2 interpolated the bands from 1777 irreducible k-points. The sums over the Fermi surface are at 300 K, without spin–orbit coupling. The plasma frequency is Drude's, unscreened. All electrons are taken to have one mean free path λ, which isn't calculated. Correlations that make electrons heavier are left out."], "values": {"plasma_frequency_eV": 3.78, "rms_fermi_velocity_1e5_m_per_s": 4.7, "resistivity_times_mean_free_path_1e-16_ohm_m2": 17.4, "lowest_plasma_frequency_eV": 2.94, "highest_plasma_frequency_eV": 4.34, "resistivity_times_mean_free_path_along_best_axis_1e-16_ohm_m2": 13.5, "resistivity_times_mean_free_path_along_worst_axis_1e-16_ohm_m2": 26.3}, "structure": {"cell": {"a": 4.535, "b": 17.172, "c": 9.445}, "sites": [["Sr", "4a", 0, 0, 0], ["Sr", "4c", 0, 0.2075, 0.25], ["Mg", "4c", 0, 0.5606, 0.25], ["Zn", "4c", 0, 0.3969, 0.25], ["Zn", "8f", 0, 0.1808, 0.6127], ["Zn", "8f", 0, 0.3443, 0.5084]], "relaxed_in": "r²SCAN", "starting_structure": "a calculated one from the Alexandria database"}, "ground_state": {"method": "r²SCAN", "program": "dft", "energy_above_hull_meV_per_atom": 73, "magnetic_order": "none"}, "notes_on_the_results": {"notes": ["The plasma frequency is 4.34 eV along a, 3.91 along c and 2.94 along b, with a root mean square of 3.78. On their own k-mesh, these sums have 0.57 states per eV and atom at the Fermi level.", "The resistivity times λ is 13.5 × 10⁻¹⁶ Ω m² along a, 16.6 along c and 26.3 along b, with a harmonic mean of 17.4."]}, "run_times": {"this_property": ["r²SCAN single point with band energies, 9 runs (16 atoms, 144 k-points): from 14 s (bands at 56 k-points) to 1.8 min (bands at 320 k-points) on 16 vCPUs, summing to 6.7 min.", "BoltzTraP2, band interpolation and Boltzmann transport, 5 runs (16 atoms): from 3 s (11 bands, 56 irreducible k-points) to 18 s (12 bands, 1,777 irreducible k-points) on 4 vCPUs (Intel Xeon), summing to 36 s.", "Together these used 1.8 vCPU-hours."]}}